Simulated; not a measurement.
{"formula": "ScMn4Si2", "space_group": "P4_2/mnm", "property": "relaxed structure and formation energy", "method": {"name": "r²SCAN", "program": "dft", "known_error": "On magnetic metals in our tests, it missed measured formation enthalpies by 0.08 eV per atom and volumes by 2% on average. Its competing phases and elements may have used any of our builds. Put on one zero, their energies agreed within 0.13 meV per atom in nine of ten, but about one magnetic run in fifty ended in another state."}, "notes": ["A learned potential took the relaxation's first steps, and DFT finished it. No distortion of lower symmetry was looked for, except any that an order of spins or orbitals brings, so the crystal may be unstable against one.", "The hull is built from a list of measured and predicted phases of these elements, in the same method. Most of those were relaxed by a learned potential and then loosely by DFT, which in a few left the potential's cell as it was.", "In our tests the cohesive energies of 22 transition metals missed by 0.4 eV per atom on average, and a compound carries its elements' errors in proportion.", "The states at the Fermi level are averaged over about 0.1 eV.", "The formation energy is relative to hcp Sc (ferromagnetic in r²SCAN, unlike the real metal; the moments lower that metal by about 40 meV per Sc atom), antiferromagnetic δ-Mn (lower in r²SCAN than its usual form) and diamond Si.", "Our list of phases has no other structure of this formula, so none was compared.", "r²SCAN can give a metal moments that are too large, or that the real one lacks, and can choose the wrong order.", "r²SCAN's large moments on Mn made several metals' volumes over 5% too large in our tests."], "values": {"formation_energy_eV_per_atom": -0.419, "energy_above_hull_meV_per_atom": 34, "cohesive_energy_eV_per_atom": 4.17, "band_gap_eV": 0.0, "states_at_fermi_level_per_eV_per_atom": 0.6, "unenhanced_sommerfeld_coefficient_mJ_per_K2_per_mol_of_atoms": 1.4, "density_g_per_cm3": 5.22, "volume_Å3_per_atom": 14.58, "magnetic_order": "antiferromagnetic", "kind_of_order_is_decided_in_this_method": true, "net_moment_μB_per_formula_unit": 0.0, "dimensions_of_bonding": 3, "is_polar": false, "nearest_neighbours_Å": {"Mn–Si": 2.43, "Sc–Si": 2.89}, "neighbours": {"Sc": "6 Si (4 at 2.89 and 2 at 2.99 Å) and 12 Mn (4 at 3.15 and 8 at 3.26 Å)", "Mn": "3 Si (1 at 2.43 and 2 at 2.44 Å), 6 Mn (1 at 2.60, 1 at 2.62 and 4 at 2.66 Å) and 3 Sc (1 at 3.15 and 2 at 3.26 Å)", "Si": "6 Mn (2 at 2.43 and 4 at 2.44 Å) and 3 Sc (2 at 2.89 and 1 at 2.99 Å)"}, "shortest_distances_of_other_pairs_Å": {"Sc–Sc": 3.86, "Si–Si": 3.86}, "lowest_mixture_of_other_formulas": [{"formula": "Mn3Si", "space_group": "I4/mmm", "share_of_atoms": 0.571, "formation_energy_eV_per_atom": -0.283, "structure_is_from": "our own calculations"}, {"formula": "ScMnSi", "space_group": "Pnma", "share_of_atoms": 0.429, "formation_energy_eV_per_atom": -0.679, "structure_is_by_analogy": true}], "energy_above_that_mixture_meV_per_atom": 34}, "structure": {"cell": {"a": 7.275, "c": 3.857}, "sites": [["Sc", "2a", 0, 0, 0], ["Mn", "8i", 0.1519, 0.5938, 0], ["Si", "4f", 0.2904, 0.2904, 0]], "relaxed_in": "r²SCAN", "before_relaxation": {"source": "a calculated one from the Alexandria database", "space_group": "P4_2/mnm", "cell": {"a": 6.731, "c": 3.938}, "sites": [["Sc", "2a", 0, 0, 0], ["Mn", "8i", 0.1422, 0.6015, 0], ["Si", "4f", 0.2897, 0.2897, 0]]}}, "notes_on_the_results": {"notes": ["The relaxed crystal is itself among the listed phases, one built by analogy with a form of ScFe₄Si₂."]}, "run_times": {"relaxation_and_ground_state": ["The learned potential PET-OMat, first guess at the structure, which DFT may not use (14 atoms): 8 s on 4 vCPUs (Intel Xeon).", "r²SCAN single point, 7 runs (14 atoms): from 10 s (250 k-points, light settings) to 30 s (250 k-points, spin-polarised, light settings) on 4 vCPUs (AMD EPYC), summing to 2.0 min.", "r²SCAN single point, 58 runs (spin-polarised): from 6 s (14 atoms, 224 k-points, light settings) to 74 s (14 atoms, 250 k-points, light settings) on 16 vCPUs (AMD EPYC), summing to 22 min.", "r²SCAN relaxation, 24 runs: from 12 s (14 atoms, 180 k-points, spin-polarised, 4 steps) to 1.7 min (28 atoms, 108 k-points, spin-polarised, 9 steps) on 16 vCPUs (AMD EPYC), summing to 13 min.", "r²SCAN single point, 3 runs (14 atoms, spin-polarised, light settings): from 58 s (216 k-points) to 65 s (250 k-points) on 4 vCPUs (AMD EPYC), summing to 3.1 min.", "r²SCAN single point with band energies (14 atoms, 448 k-points, bands at 185 k-points, spin-polarised): 29 s on 16 vCPUs (AMD EPYC).", "Together these used 9.9 vCPU-hours."]}}